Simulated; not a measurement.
{"formula": "Hg2CdZnS4", "space_group": "I-42m", "property": "point defect", "of": {"defect": "N on S's site"}, "method": {"name": "DD-RSH-CAM supercell at one k-point, with the atoms held where r²SCAN left them after a search in PBEsol, and corrected for its size", "program": "VASP 6.6.1, with our DFT code for the band gap and the permittivities, and pydefect 0.10.1 for the correction", "known_error": "Four deep acceptors' levels were 0.4 to 1.2 eV deeper than measured."}, "notes": ["Charges from +3 to −1 were calculated, in a supercell of 48 atoms whose images lie 10.8 Å apart. There, at one mean-value k-point, away from Γ, VASP relaxed 17 defect structures with PBEsol, and then, with r²SCAN, the best at each charge that the defect held. A relaxation stops, often at its first step in the second functional, once it is predicted to gain under 4 meV more in the first or 8 meV in the second, and that gain is counted. One that runs out of steps may have up to 50 meV left. The size correction (after Kumagai and Oba) uses a static permittivity of 12.9 to 16.5 by axis.", "Each charge's spin was chosen at a k-point that splits degenerate levels, and in PBEsol unless another came close there, so a higher one may be the true one. Only the nearest neighbours are listed, so longer bonds may be left out."], "caution": "Some of these results are doubtful; see the notes after them.", "values": {"host_band_gap_eV": 1.73, "stable_charges": [3, 2, -1], "further_charges_may_be_stable": true, "transition_levels": [{"charges": "+3/+2", "above_valence_band_eV": 0.58, "below_conduction_band_eV": 1.15}, {"charges": "+2/-1", "above_valence_band_eV": 0.85, "below_conduction_band_eV": 0.88}]}, "structure": {"cell": {"a": 5.783, "c": 11.514}, "sites": [["Hg", "4d", 0, 0.5, 0.25], ["Cd", "2a", 0, 0, 0], ["Zn", "2b", 0, 0, 0.5], ["S", "8i", 0.2349, 0.2349, 0.3835]], "relaxed_in": "r²SCAN", "starting_structure": "a calculated one from the Alexandria database"}, "ground_state": {"method": "r²SCAN", "program": "our DFT code", "energy_above_hull_meV_per_atom": 24, "magnetic_order": "none"}, "repeats": [{"of": "the study of a defect in DD-RSH-CAM", "report": ["Our DFT code repeated one DD-RSH-CAM run for each charge that counts, on the structure that was picked from VASP's runs, with its own PAW files. Counting from the valence-band top, it has (+3/+2) at 0.52 eV (0.58 eV); (+2/−1) at 0.80 eV (0.85 eV). VASP's values are in brackets. The gap, the step from the supercell's k-point to the true valence-band top and the permittivity weren't repeated. Our DFT code's orbitals weren't examined, so VASP's runs decide which states count."], "run_times": {"this_calculation": ["Our DFT code, DD-RSH-CAM single point, 6 runs (48 atoms, 1 k-point): from 3.6 min (charged cell) to 8.2 min (spin-polarised) on 16 vCPUs (AMD EPYC), summing to 36 min.", "pydefect, finite-size charge corrections, 4 runs: 2 s each on 4 vCPUs (Intel Xeon), summing to 8 s.", "Our DFT code, r²SCAN single point with band energies (8 atoms, 5×5×5 k-mesh, bands at 26 k-points): 11 s on 4 vCPUs (AMD EPYC).", "Together these used 9.5 vCPU-hours."]}}], "notes_on_the_results": {"notes": ["VASP then ran DD-RSH-CAM on five of the defect's structures and on the perfect cell, with the atoms held. Those are the states that were stable in r²SCAN or might become so, and the hybrid hasn't tested any other charge. The valence-band top is the perfect cell's highest level, moved by r²SCAN's step from its k-point to the true top, and the gap of 1.7 eV is DD-RSH-CAM's by our DFT code. These values leave out spin–orbit coupling, which hardly changes the ground state's gap. DD-RSH-CAM's share of exact exchange falls from 100% at short range to 14% at long range, which is the inverse of the crystal's electronic permittivity, and is half way between at 0.4 Å.", "As the Fermi level rises through the gap, the defect's charge goes from +3 to +2, then −1. (+3/+2) lies 0.58 eV above the valence-band top and 1.15 eV below the conduction-band bottom. (+2/−1) lies 0.85 eV above the valence-band top and 0.88 eV below the conduction-band bottom. It takes more than one electron at once (negative U), and there the charge +1 lies 0.08 eV higher and 0 lies 0.82 eV higher by a hydrogen-like estimate.", "Counting from the valence-band top, the study from r²SCAN's energies, in HSE06's gap of 1.4 eV, has (+3/+2) at 0.29 eV; (+2/−1) at 0.44 eV. That puts (+3/+2) 1.08 eV and (+2/−1) 0.93 eV below HSE06's conduction-band bottom.", "At a charge of −1, it has 1 Zn at 1.95 Å, 2 Hg at 2.19 Å and 1 Cd at 2.20 Å, where S had 1 Zn at 2.34 Å, 1 Cd at 2.55 Å and 2 Hg at 2.56 Å. At a charge of +2, with one unpaired electron and 75% of the atoms' spin on one N, it has 1 S at 1.65 Å, 1 Zn at 1.95 Å and 1 Cd at 2.28 Å, where S had 1 Zn at 2.34 Å, 1 Cd at 2.55 Å and 2 Hg at 2.56 Å (of which 2 Hg are now 3.78 to 4.58 Å away), and lies 1.6 Å off the site, and one S atom has moved 0.8 Å towards the defect's site. At a charge of +3, with two unpaired electrons and 86% of the atoms' spin on one N and one S, it has 1 S at 1.58 Å, 1 Zn at 2.01 Å and 1 Cd at 2.46 Å, where S had 1 Zn at 2.34 Å, 1 Cd at 2.55 Å and 2 Hg at 2.56 Å (of which 2 Hg are now 3.82 to 4.63 Å away), and lies 1.6 Å off the site, and one S atom has moved 0.9 Å towards the defect's site.", "At a charge of +3, DD-RSH-CAM leaves a force of 1.2 eV/Å, net of any in the perfect cell, on an atom, so that state might gain up to some tenths of an eV by relaxing.", "The remaining notes are on the crystal's structure and ground state.", "Without spin–orbit coupling, a narrow gap in r²SCAN of a compound of Sb, Te, Hg or Tl can be too wide as well as too narrow."]}, "run_times": {"this_property": ["Our DFT code, r²SCAN DFPT permittivity and Born charges with their ground state (8 atoms, 200 k-points, further k-points of its own for the field's response): 29 s on 16 vCPUs (AMD EPYC).", "Our DFT code, RPA@r²SCAN dielectric matrix at one q-point with its ground state (8 atoms, 4 k-points, 803 empty bands, 150 eV screening cutoff): 15 s on 16 vCPUs (AMD EPYC).", "Our DFT code, DD-RSH-CAM single point (8 atoms, 75 k-points): 52 s on 16 vCPUs (AMD EPYC).", "Our DFT code, HSE06 single point (8 atoms, 75 k-points): 32 s on 16 vCPUs (AMD EPYC).", "Our DFT code, r²SCAN single point with band energies (8 atoms, 5×5×5 k-mesh, bands at 4 k-points): 8 s on 4 vCPUs (AMD EPYC).", "Our DFT code, r²SCAN DFPT Γ-point phonons, permittivity and Born charges with their ground state (8 atoms, 200 k-points, further k-points of its own for the field's response): 52 s on 16 vCPUs (AMD EPYC).", "pydefect, finite-size charge corrections, 22 runs: 2 to 4 s each on 4 vCPUs (AMD EPYC), summing to 60 s.", "Its runs, timed or not, include those on the perfect crystal, and the semilocal search for the defect's structures."]}}